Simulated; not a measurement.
{"formula": "Rb4PaU3S12", "space_group": "Im-3m", "property": "magnetic ordering temperature, exchange couplings and magnons", "method": {"name": "r²SCAN linear response, with a classical Monte Carlo", "program": "The DFT code and UppASD 6.0.2", "known_error": "Our tests had too few crystals with such spins to give its error."}, "notes": ["These values belong to the calculated collinear order, which may well not be the real one, and another order would have others.", "The spins are turned slightly, with all the electrons free to relax, and the energy is mapped on E = −Σ J e·e over pairs of unit vectors, so a positive J favours parallel spins.", "The response is on a k-mesh of 27 points, with 412 empty bands and a smearing of 0.05 eV.", "The Curie–Weiss temperature is much rougher than an ordering temperature, and can have the wrong sign where couplings compete.", "With the same couplings, quantum spins S would have mean-field and Curie–Weiss temperatures (S + 1)/S times as large as these classical ones.", "The remaining notes are on the crystal's structure and ground state.", "Few compounds of Pa have been made, so a missing competing phase is likelier than usual.", "A partly filled 5f shell has several states in r²SCAN, and a calculation can end in one that is up to 0.1 eV per atom above the lowest, with another gap and another ranking of the magnetic orders.", "The ground state's moments on uranium are the spins alone, without the orbital moments that spin–orbit coupling brings. The real moments on uranium, and their order, may be quite different, or they may vanish.", "r²SCAN puts the filled 5f levels of uranium too high and the empty ones too low, so the real gap may be much wider than r²SCAN's.", "The ground state's band edges weren't searched for again with spin–orbit coupling, so its gap with that may be too wide. The ground state's two gaps alone don't show whether spin–orbit coupling has inverted the bands.", "With spin–orbit coupling a gap in r²SCAN+rVV10 is usually too narrow, unless the bands are inverted, so it needn't be nearer the real one than the gap without.", "r²SCAN+rVV10 can choose the wrong magnetic order, or give one to a crystal that really has none."], "caution": "Some of these results are doubtful; see the notes after them.", "values": {"neel_temperature_K": null}, "structure": {"cell": {"a": 10.399}, "sites": [["Rb", "8c", 0.25, 0.25, 0.25], ["Pa", "2a", 0, 0, 0], ["U", "6b", 0, 0.5, 0.5], ["S", "12d", 0.25, 0, 0.5], ["S", "12e", 0.2511, 0, 0]], "relaxed_in": "r²SCAN+rVV10", "starting_structure": "a calculated one from the Alexandria database"}, "ground_state": {"method": "r²SCAN+rVV10", "program": "dft", "energy_above_hull_meV_per_atom": 1, "magnetic_order": "antiferromagnetic", "kind_of_order_is_decided_in_this_method": false}, "notes_on_the_results": {"notes": ["Because of the f moments of U, none of the figures below is given as a value.", "In this calculation it is an insulator. Its spins are U 1.04 μB, with what they induce around them. Spin–orbit coupling is left out, and the functional describes the f moments of U badly, so what follows may be far from the truth.", "The chief couplings in meV, each with the first atom's number of such neighbours and how their spins lie: U–U −4.62 (4 at 5.20 Å, opposed), +0.02 (8 at 7.35 Å, parallel), −0.44 (2 at 10.40 Å, parallel), −0.29 (4 at 10.40 Å, parallel).", "All of one atom's couplings add up to: U +17.6 meV. In such a sum each counts as positive where it favours this order. The model fades them out between 7 and 14 Å, and each sum is of the faded ones, though the chief couplings are given whole. In the model, parallel spins lie 18 meV per spin above this order, with the structure held.", "In the model this order is stable against every small turn, so no spiral, canting or other order lies lower.", "In a classical Monte Carlo (UppASD) it orders at 41 K, against 68 K in mean field. The Curie–Weiss temperature is −75 K for these classical spins.", "Magnons, by UppASD's linear spin-wave theory without anisotropy: their band is 35 meV wide, and long waves travel at 14 km/s.", "In our tests this response put near neighbours' couplings up to about 4 meV too far in favour of the order that it started from. With couplings as weak as these, that can decide whether the order is stable, and raise its temperature and its magnons' energies and speeds.", "The remaining notes are on the crystal's structure and ground state.", "Its orders lie further apart than couplings of spins could put them, mostly by their fillings of the 5f orbitals, so the order is in doubt."]}, "run_times": {"this_property": ["r²SCAN single point (40 atoms, 3×3×3 k-mesh, spin-polarised, light settings): 12 s on 16 vCPUs (Intel Xeon).", "r²SCAN single point with exchange couplings (40 atoms, 3×3×3 k-mesh, spin-polarised): 6.2 min on 32 vCPUs (Intel Xeon).", "UppASD, classical Heisenberg Monte Carlo temperature scan with the model's ground state and spin waves (6 spins and 174 couplings per cell, supercells of some thousands of spins): 19 s on 16 vCPUs (AMD EPYC).", "Together these used 3.5 vCPU-hours."]}}